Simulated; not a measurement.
{"formula": "CaAl2Si2O8", "space_group": "P-1", "property": "point defect", "of": {"defect": "N on O's site", "site": ["O", "2i", 0.0066, 0.0651, 0.331]}, "method": {"name": "DD-RSH-CAM supercell at one k-point, with the atoms held where r²SCAN left them after a search in PBEsol, and corrected for its size", "program": "VASP 6.6.1, with our DFT code for the band gap and the permittivities, and pydefect 0.10.1 for the correction", "known_error": "Four deep acceptors' levels were 0.4 to 1.2 eV deeper than measured."}, "notes": ["Charges from +3 to −1 were calculated, in a supercell of 104 atoms whose images lie 11.4 Å apart. There, at one mean-value k-point, away from Γ, VASP relaxed 19 defect structures with PBEsol, and then, with r²SCAN, the best at each charge that the defect held. A relaxation stops, often at its first step in the second functional, once it is predicted to gain under 4 meV more in the first or 8 meV in the second, and that gain is counted. One that runs out of steps may have up to 50 meV left. The size correction (after Kumagai and Oba) uses a static permittivity of 5.5 to 10.2 by axis. Of three sites it is on the one that is lowest at a charge of −1, by 0.15 and 0.16 eV in PBEsol. Its other charges were started only there, and on another site its levels may differ. Of the 16 sites that O has, only three were calculated.", "Only the nearest neighbours are listed, so longer bonds may be left out.", "The remaining notes are on the crystal's structure and ground state.", "The gap in r²SCAN is typically 20 to 30% too narrow, by our tests."], "caution": "Some of these results are doubtful; see the notes after them.", "structure": {"cell": {"a": 8.149, "b": 8.765, "c": 9.474, "alpha": 89.68, "beta": 82.3, "gamma": 84.89}, "sites": [["Ca", "2i", 0.1892, 0.0816, 0.0767], ["Ca", "2i", 0.2677, 0.4224, 0.5], ["Al", "2i", 0.0238, 0.7778, 0.555], ["Al", "2i", 0.1114, 0.7278, 0.0475], ["Al", "2i", 0.3802, 0.4324, 0.8101], ["Al", "2i", 0.4997, 0.0598, 0.3112], ["Si", "2i", 0.0016, 0.4458, 0.2061], ["Si", "2i", 0.1064, 0.07, 0.706], ["Si", "2i", 0.4044, 0.7607, 0.4459], ["Si", "2i", 0.4762, 0.7462, 0.9544], ["O", "2i", 0.0066, 0.0651, 0.331], ["O", "2i", 0.0088, 0.7002, 0.8982], ["O", "2i", 0.026, 0.12, 0.8703], ["O", "2i", 0.0664, 0.3778, 0.3531], ["O", "2i", 0.089, 0.2071, 0.5901], ["O", "2i", 0.1337, 0.5592, 0.1377], ["O", "2i", 0.1828, 0.4658, 0.7539], ["O", "2i", 0.2282, 0.6983, 0.5108], ["O", "2i", 0.2924, 0.8255, 0.0217], ["O", "2i", 0.295, 0.0102, 0.7122], ["O", "2i", 0.3725, 0.9148, 0.3596], ["O", "2i", 0.3955, 0.2802, 0.9289], ["O", "2i", 0.4329, 0.1314, 0.1536], ["O", "2i", 0.4455, 0.5958, 0.8723], ["O", "2i", 0.4748, 0.2154, 0.4325], ["O", "2i", 0.4974, 0.3887, 0.6414]], "relaxed_in": "r²SCAN", "starting_structure": "a calculated one from the Materials Project"}, "values": {"host_band_gap_eV": 9.47, "stable_charges": null, "transition_levels": [{"charges": "+3/+2", "above_valence_band_eV": 2.65, "below_conduction_band_eV": 6.83}, {"charges": "+2/0", "above_valence_band_eV": null, "below_conduction_band_eV": null}, {"charges": "0/-1", "above_valence_band_eV": 5.42, "below_conduction_band_eV": 4.05}]}, "ground_state": {"method": "r²SCAN", "program": "our DFT code", "energy_above_hull_meV_per_atom": 4, "magnetic_order": "none"}, "notes_on_the_results": {"notes": ["VASP then ran DD-RSH-CAM on five of the defect's structures and on the perfect cell, with the atoms held. Those are the states that were stable in r²SCAN or might become so, and the hybrid hasn't tested any other charge. The valence-band top is the perfect cell's highest level, moved by r²SCAN's step from its k-point to the true top, and the gap of 9.5 eV is DD-RSH-CAM's by our DFT code. DD-RSH-CAM's share of exact exchange falls from 100% at short range to 40% at long range, which is the inverse of the crystal's electronic permittivity, and is half way between at 0.3 Å.", "The study in r²SCAN has these doubts. The closed shell at a charge of +1 came out unstable beside a stable open one, from whose structure it wasn't started. So a lower form or spin of it may have been missed, and its energy and levels aren't settled. The hybrid ran only on its structures, so a level beside a charge of +1 isn't settled here either.", "As the Fermi level rises through the gap, the defect's charge seems to go from +3 to +2, then 0, then −1. (+3/+2) lies 2.65 eV above the valence-band top and 6.83 eV below the conduction-band bottom. (+2/0) isn't settled, and came out 2.94 eV above the valence-band top and 6.53 eV below the conduction-band bottom. It takes more than one electron at once (negative U), and there the charge +1 lies 0.54 eV higher. (0/−1) lies 5.42 eV above the valence-band top and 4.05 eV below the conduction-band bottom.", "Counting from the valence-band top, the study from r²SCAN's energies, in HSE06's gap of 6.7 eV, has (+3/0) at 0.95 eV; (0/−1) at 3.32 eV. That puts (+3/0) 5.77 eV and (0/−1) 3.41 eV below HSE06's conduction-band bottom. Not all of that study's levels are settled.", "At a charge of −1, it has 1 Si at 1.65 Å, 1 Al at 1.75 Å and 1 Ca at 2.35 Å, where O had 1 Si at 1.63 Å and 1 Al at 1.73 Å. At a charge of 0, with one unpaired electron and 86% of the atoms' spin on one N, it has 1 Si at 1.72 Å, 1 Al at 1.82 Å and 1 Ca at 2.56 Å, where O had 1 Si at 1.63 Å, 1 Al at 1.73 Å and 1 Ca at 2.67 Å. At a charge of +2, with one unpaired electron and 95% of the atoms' spin on one O and one N, it has 1 O at 1.33 Å, 1 Si at 1.74 Å and 1 Al at 1.84 Å, where O had 1 Si at 1.63 Å and 1 Al at 1.73 Å, and lies 0.6 Å off the site, and one O atom has moved 1.8 Å towards the defect's site. At a charge of +3, it has 1 O at 1.24 Å and 1 Al at 1.92 Å, where O had 1 Si at 1.63 Å and 1 Al at 1.73 Å (of which 1 Si is now 1.85 Å away), and lies 0.6 Å off the site, and one O atom has moved 2.0 Å towards the defect's site.", "At a charge of +3, DD-RSH-CAM leaves a force of 3.7 eV/Å, net of any in the perfect cell, on an atom, so that state might gain up to some tenths of an eV by relaxing.", "In the study in r²SCAN, the last hole at a charge of +3 is bound hardly more deeply, if at all, than one that traps itself in the perfect crystal, which gains 1.08 eV with its self-interaction avoided. So it may belong or pass to the host, and that charge may not be stable. In our tests on nine oxides of Zn, Cd or main-group metals, DD-RSH-CAM's gap was always wider than the measured one, by 0.7 eV on average. So this gap may be too wide, and levels may lie nearer one edge or both than is given.", "Another form of this crystal is 4 meV per atom lower, so this one may be unstable to a distortion that this supercell can't hold."]}, "run_times": {"this_property": ["Our DFT code, r²SCAN DFPT permittivity and Born charges with their ground state (52 atoms, 16 k-points, further k-points of its own for the field's response): 5 s on one H100 GPU.", "Our DFT code, RPA@r²SCAN dielectric matrix at one q-point with its ground state (52 atoms, 1 k-point, 2,786 empty bands, 100 eV screening cutoff): 86 s on 16 vCPUs (AMD EPYC).", "Our DFT code, DD-RSH-CAM single point (52 atoms, 12 k-points): 2.4 min on 32 vCPUs (AMD EPYC).", "Our DFT code, r²SCAN single point (52 atoms, 16 k-points): 9 s on 16 vCPUs (AMD EPYC).", "Our DFT code, HSE06 single point (52 atoms, 12 k-points): 2.5 min on 32 vCPUs (AMD EPYC).", "Our DFT code, r²SCAN single point with band energies (52 atoms, 36 k-points, bands at 4 k-points): 17 s on 16 vCPUs (AMD EPYC).", "Our DFT code, r²SCAN DFPT Γ-point phonons, permittivity and Born charges with their ground state (52 atoms, 16 k-points, further k-points of its own for the field's response): 9 s on one H100 GPU.", "pydefect, finite-size charge corrections, 24 runs: 2 to 4 s each on 4 vCPUs (AMD EPYC), summing to 67 s.", "Its runs, timed or not, include those on the perfect crystal, and the semilocal search for the defect's structures."]}}